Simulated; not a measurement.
{"fragment": "NH2NH", "formula": "H3N2", "covered_by": "(Cp)*, 4 in the cell, or 2.3 a nm²", "abbreviations": {"Cp": "cyclopentadienyl, C5H5"}, "face": "Mo(110)", "about": "Part of a network of reactions for the thermal atomic layer deposition of Mo on itself. The slab was cut from the crystal at rev-vdW-DF2's lattice (a = 3.149 Å), and is 6.7 Å thick, with its lowest 50% of atoms held. In rev-vdW-DF2's tests of this slab with Cl, CO and an adatom, a finer k-mesh than the energies' moved an energy of adsorption by up to 0.03 eV (1.5%), a wider cell (where the site was the same) by 0.02 eV (0.8%), and more held layers by 0.02 eV (0.9%), where the percentages are of those energies' mean size. ", "method": "Plane-wave PAW DFT in our DFT code. rev-vdW-DF2 made the structures and vibrations, from starts that learned potentials proposed, and r²SCAN+rVV10, optB88-vdW and RPBE are single points on those structures. optB88-vdW is close kin to rev-vdW-DF2, so their agreement shows little. RPBE has no dispersion, so it binds large fragments too weakly, to the slab and to each other. A star marks what is adsorbed. Energies are electronic, with no zero-point energy unless they say so. PET-MAD ran with D3 dispersion. The slab is Mo100, with its lowest 50 atoms held, in a cell of 1.75 nm² by 22.5 Å, with a dipole correction. Its k-mesh is 2×2 shifted for structures and 3×3 for energies, which are extrapolated from a Gaussian smearing of 0.2 eV. Each energy had a search for lower electronic states. rev-vdW-DF2's also tested for a magnet, and the other methods have spin only where it found one. In a bond or a structure the slab's atoms are marked (s) and the layer's (l), and z is from the slab's highest atom under the layer alone. Atoms count as bonded within 1.22 times the sum of their covalent radii plus 0.1 Å, and hollows of different stacking aren't told apart. Wavenumbers are with the slab held still, so by the reduced mass the stretch of a bond to one of its atoms is too low, by up to about half where that atom is much the lighter. The layer is held still too, so the stretch of a heavy atom's bond to one of its light atoms can be several times too low. The layer's copies are spectators, and whatever the equation names is added to them. Every structure has that same count, which stay whole on the slab but are arranged anew, and its energy is taken against the layer alone, as its own search arranged it, which needn't be the lowest way. What is added can squeeze the spectators into the rest of a small cell, which can cost more than on a wide face at this coverage. Only a metal atom that is added, bare or in a complex, may bond to spectators, and not if one of its ligands is their like. Any other bond to one counts as another species, and so as another step. Whether such a layer would form, or last at a process's temperature, isn't tested here.", "the_layer_alone_in_rev-vdW-DF2": {"copies_by_their_bonds": {"C to 1 Mo; C to 2 Mo (×4)": 4}}, "known_errors": ["Against 9 binding energies of H, O and small molecules on Ru, Rh and Ir, derived from measurements, the mean absolute error was 0.33 eV (29% of the mean size) in rev-vdW-DF2, 0.49 (43%) in r²SCAN+rVV10, 0.33 (29%) in optB88-vdW and 0.29 (25%) in RPBE. In rev-vdW-DF2, all of them were too strong. RPBE's error is mostly that of NH₃ and two alkanes, which it binds too weakly or not at all. In rev-vdW-DF2, 7 differences between them of over 0.2 eV (0.61 on average) were 25% off, and 100% had the right sign. So rev-vdW-DF2 missed our pass mark (0.2 eV and 25%, with differences under 50% off and 85% right in sign). Trends between faces are barely tested. No measured case had a halogen, a precursor or a large ligand, or was on Mo or a compound.", "That check is of clean faces. Among spectators only two values were checked, water's binding among O on Ru and CO's barrier to burning among O on Rh (with 0.44 of a layer, against the measured 0.5), and the mean absolute error was 0.18 eV (20% of the mean size) in rev-vdW-DF2, 0.33 (37%) in r²SCAN+rVV10, 0.18 (21%) in optB88-vdW and 0.27 (30%) in RPBE. These are too few for a pass.", "A lower arrangement may exist. A fragment that is no step's reactant has seldom had such a start.", "Of 161 random states and tops on covered faces, a search twice as long from another seed found one lower by over 0.1 eV for 29 (18%), by 1.12 eV at most, and only a higher one for 25. It found one for 1 of the 2 that had none.", "In 14 random cases with no spin in the narrower cells, VASP's r²SCAN+rVV10 gave the saddles' heights over their two ends within 0.008 eV of this program's on average (1.0% of their mean size), and 0.04 eV at worst."], "search": "The learned potential PET-MAD relaxed 73 starts, and then 32 changes to the lowest. Some were set aside, as it bonded to a spectator (1 start). Another learned potential relaxed the lowest again. DFT relaxed 4 of the proposed structures.", "reaction": "2 NH3(g) → NH2NH* + 1.5 H2(g)", "its_energy_eV": {"covered": {"rev-vdW-DF2": -0.12, "r²SCAN+rVV10": -0.05, "optB88-vdW": -0.15, "RPBE": 1.12, "range": "1.27 eV, 353% of their mean size (0.10 eV without RPBE)", "signs": "differ, but only by RPBE's"}, "clean": {"rev-vdW-DF2": -0.38, "r²SCAN+rVV10": -0.35, "optB88-vdW": -0.4, "RPBE": 0.56}}, "rise_from_the_clean_face_eV": {"rev-vdW-DF2": 0.26, "r²SCAN+rVV10": 0.3, "optB88-vdW": 0.25, "RPBE": 0.56, "range": "0.31 eV, 91% of their mean size (0.05 eV without RPBE)", "signs": "agree"}, "in_rev-vdW-DF2": {"bonded": "N to 2 Mo; N to 1 Mo", "bonded_on_the_clean_face": "N to 2 Mo; N to 1 Mo", "bonds_to_the_slab_Å": {"N1–Mo(s)": [2.15, 2.21], "N3–Mo(s)": [2.31]}, "own_bonds_Å": {"N1–H2": 1.03, "N1–N3": 1.46, "N3–H4": 1.03, "N3–H5": 1.03}, "bader_charge_e": -0.55, "bader_charges_e": {"N1": -0.84, "H2": 0.34, "N3": -0.73, "H4": 0.34, "H5": 0.35}, "work_function_eV": {"the_layer_alone": 3.47, "with_it": 3.32}, "wavenumbers_cm-1": "184 217 337 355 456 544 675 865 1053 1198 1302 1530 3224 3272 3311", "to_the_nearest_spectators_Å": ["H4–H(l) 1.98", "H2–H(l) 2.10", "H5–H(l) 2.65"], "structure_Å": "N1 0.00 0.00 1.60; H2 0.03 -0.63 2.41; N3 0.21 1.38 2.03; H4 -0.57 1.69 2.63; H5 1.09 1.44 2.56; Mo(s) -1.45 -0.24 -0.06; Mo(s) 1.30 -0.41 -0.07; Mo(s) 0.33 2.27 -0.10; H(l) -1.93 3.12 2.51; H(l) 0.18 -2.70 2.70; H(l) 1.54 4.05 2.69"}, "notes": ["Some of the clean face's values are from a cell of another width."], "run_times": ["a search for a fragment's layers with the learned potential PET-MAD (190 atoms): 2,971 s on 16 vCPUs (AMD EPYC).", "anneals by molecular dynamics, and relaxations with a learned potential, and not DFT (140 atoms): 164 s on one shared H100.", "relaxations with a learned potential, and not DFT, 2 runs (140 to 145 atoms): 1 to 3 s each on one shared H100.", "rev-vdW-DF2 relaxation of a slab in our DFT code, 8 runs (140 to 145 atoms): 162 to 794 s each on 16 vCPUs (AMD EPYC, Intel Xeon).", "rev-vdW-DF2 single point on a slab in our DFT code, with a search for lower electronic states, 4 runs (140 to 145 atoms): 57 to 836 s each on 16 vCPUs (AMD EPYC, Intel Xeon).", "a search for a fragment's poses with the learned potential PET-MAD (105 atoms): 200 s on 16 vCPUs (Intel Xeon).", "a search for a fragment's poses among spectators with the learned potential PET-MAD (145 atoms): 385 s on 16 vCPUs (AMD EPYC).", "r²SCAN+rVV10 single point on a slab in our DFT code, with a search for lower electronic states, 2 runs (140 to 145 atoms): 409 to 674 s each on 16 vCPUs (AMD EPYC, Intel Xeon).", "optB88-vdW single point on a slab in our DFT code, with a search for lower electronic states, 2 runs (140 to 145 atoms): 139 to 222 s each on 16 vCPUs (AMD EPYC, Intel Xeon).", "RPBE single point on a slab in our DFT code, with a search for lower electronic states, 2 runs (140 to 145 atoms): 93 to 97 s each on 16 vCPUs (AMD EPYC, Intel Xeon).", "rev-vdW-DF2 force constants of an adsorbate by finite differences in our DFT code (145 atoms): 3,073 s on 16 vCPUs (Intel Xeon)."]}